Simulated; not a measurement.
{"formula": "Ga4SnS7", "space_group": "Pc", "property": "Raman spectrum", "method": {"name": "harmonic modes at Γ, from force constants, Born charges and Raman tensors by perturbation theory in r²SCAN, with Placzek's formula for a powder's areas at 532 nm and 300 K, off resonance", "program": "The DFT code, with our own scripts for the modes, their symmetries and their areas", "known_error": "In our tests on 40 insulators, half of 110 measured Raman lines were met within 1.4%, and nine in ten within 7%; the line of largest area was the one that is measured strongest in 8 of 10 crystals (whose spectra we took from memory), and no efficiency was set against a measured one."}, "notes": ["Strongest means of largest area. Widths aren't calculated, and a narrow line may stand taller.", "Only a few kinds of bond are examined in naming a mode's motion, so it may also stretch others.", "Polar modes are given at their transverse frequencies, with only the Raman area that is scattered within about 15 cm⁻¹ of those. Their longitudinal and oblique waves scatter at other frequencies, and are left out of the lines, the total and the shares.", "Stability away from Γ wasn't calculated.", "The values leave out spin–orbit coupling.", "The remaining notes are on the crystal's structure and ground state.", "The gap in r²SCAN is typically 20 to 30% too narrow, by our tests."], "caution": "Some of these results are doubtful; see the notes after them.", "structure": {"cell": {"a": 7.31, "b": 6.42, "c": 12.515, "beta": 106.36}, "sites": [["Ga", "2a", 0, 0.0605, 0], ["Ga", "2a", 0.2491, 0.4251, 0.508], ["Ga", "2a", 0.3703, 0.2469, 0.2424], ["Ga", "2a", 0.5044, 0.0726, 0.0022], ["Sn", "2a", 0.8489, 0.3677, 0.1984], ["S", "2a", 0.0916, 0.0642, 0.1915], ["S", "2a", 0.2163, 0.2435, 0.9294], ["S", "2a", 0.3629, 0.4198, 0.6924], ["S", "2a", 0.4771, 0.2628, 0.4367], ["S", "2a", 0.6029, 0.0608, 0.1935], ["S", "2a", 0.7325, 0.2586, 0.9565], ["S", "2a", 0.9626, 0.2702, 0.4358]], "relaxed_in": "r²SCAN", "starting_structure": "a measured one from the Crystallography Open Database"}, "values": {"lines_allowed_by_symmetry": 69, "strongest_line_cm-1": 267, "strongest_line_percent_of_area": 24, "strongest_line_efficiency_1e-9_per_cm_per_sr": 790, "total_efficiency_1e-9_per_cm_per_sr": 3300, "lines": [{"frequency_cm-1": 38, "symmetry": "A″", "area_percent_of_strongest": null, "kinetic_energy_and_motion": "Ga 40%, S 31%, Sn 29%"}, {"frequency_cm-1": 39, "symmetry": "A′", "area_percent_of_strongest": null, "kinetic_energy_and_motion": "Sn 51%, Ga 32%, S 17%"}, {"frequency_cm-1": 48, "symmetry": "A′", "area_percent_of_strongest": null, "kinetic_energy_and_motion": "Sn 35%, S 33%, Ga 31%"}, {"frequency_cm-1": 50, "symmetry": "A″", "area_percent_of_strongest": 12, "kinetic_energy_and_motion": "Sn 45%, S 39%, Ga 16%"}, {"frequency_cm-1": 55, "symmetry": "A′", "area_percent_of_strongest": 17, "kinetic_energy_and_motion": "S 51%, Sn 36%"}, {"frequency_cm-1": 59, "symmetry": "A″", "area_percent_of_strongest": 6, "kinetic_energy_and_motion": "Sn 73%, S 20%"}, {"frequency_cm-1": 71, "symmetry": "A″", "area_percent_of_strongest": 2, "kinetic_energy_and_motion": "Ga 50%, S 36%"}, {"frequency_cm-1": 75, "symmetry": "A″", "area_percent_of_strongest": 2, "kinetic_energy_and_motion": "S 48%, Ga 46%"}, {"frequency_cm-1": 79, "symmetry": "A′", "area_percent_of_strongest": 16, "kinetic_energy_and_motion": "Sn 45%, S 29%, Ga 26%"}, {"frequency_cm-1": 84, "symmetry": "A′", "area_percent_of_strongest": 10, "kinetic_energy_and_motion": "S 45%, Ga 35%, Sn 21%"}, {"frequency_cm-1": 90, "symmetry": "A″", "area_percent_of_strongest": "<1", "kinetic_energy_and_motion": "Ga 44%, Sn 33%, S 23%"}, {"frequency_cm-1": 94, "symmetry": "A′", "area_percent_of_strongest": 14, "kinetic_energy_and_motion": "Ga 55%, S 26%, Sn 20%"}, {"frequency_cm-1": 100, "symmetry": "A″", "area_percent_of_strongest": "<1", "kinetic_energy_and_motion": "Ga 49%, S 29%, Sn 21%"}, {"frequency_cm-1": 102, "symmetry": "A″", "area_percent_of_strongest": "<1", "kinetic_energy_and_motion": "Ga 71%, S 28%"}, {"frequency_cm-1": 103, "symmetry": "A′", "area_percent_of_strongest": 2, "kinetic_energy_and_motion": "Ga 68%, S 28%"}, {"frequency_cm-1": 105, "symmetry": "A′", "area_percent_of_strongest": 7, "kinetic_energy_and_motion": "Ga 63%, S 35%"}, {"frequency_cm-1": 106, "symmetry": "A″", "area_percent_of_strongest": "<1", "kinetic_energy_and_motion": "Ga 57%, S 39%"}, {"frequency_cm-1": 109, "symmetry": "A′", "area_percent_of_strongest": 4, "kinetic_energy_and_motion": "Ga 60%, S 39%"}, {"frequency_cm-1": 111, "symmetry": "A″", "area_percent_of_strongest": 3, "kinetic_energy_and_motion": "Ga 49%, S 48%"}, {"frequency_cm-1": 119, "symmetry": "A′", "area_percent_of_strongest": 6, "kinetic_energy_and_motion": "Ga 64%, S 34%"}, {"frequency_cm-1": 123, "symmetry": "A″", "area_percent_of_strongest": 5, "kinetic_energy_and_motion": "Ga 59%, S 39%"}, {"frequency_cm-1": 126, "symmetry": "A′", "area_percent_of_strongest": 3, "kinetic_energy_and_motion": "Ga 64%, S 33%"}, {"frequency_cm-1": 139, "symmetry": "A″", "area_percent_of_strongest": 2, "kinetic_energy_and_motion": "Ga 61%, S 33%"}, {"frequency_cm-1": 142, "symmetry": "A″", "area_percent_of_strongest": "<1", "kinetic_energy_and_motion": "Ga 55%, S 34%"}, {"frequency_cm-1": 144, "symmetry": "A′", "area_percent_of_strongest": "<1", "kinetic_energy_and_motion": "Ga 54%, S 37%"}, {"frequency_cm-1": 152, "symmetry": "A′", "area_percent_of_strongest": 7, "kinetic_energy_and_motion": "S 71%, Ga 29%"}, {"frequency_cm-1": 155, "symmetry": "A″", "area_percent_of_strongest": 2, "kinetic_energy_and_motion": "S 64%, Ga 36%"}, {"frequency_cm-1": 163, "symmetry": "A′", "area_percent_of_strongest": 5, "kinetic_energy_and_motion": "Ga 57%, S 40%"}, {"frequency_cm-1": 164, "symmetry": "A″", "area_percent_of_strongest": 2, "kinetic_energy_and_motion": "Ga 63%, S 33%"}, {"frequency_cm-1": 167, "symmetry": "A′", "area_percent_of_strongest": 8, "kinetic_energy_and_motion": "S 76%, Ga 20%"}, {"frequency_cm-1": 173, "symmetry": "A″", "area_percent_of_strongest": 3, "kinetic_energy_and_motion": "S 61%, Ga 37%"}, {"frequency_cm-1": 180, "symmetry": "A″", "area_percent_of_strongest": 1, "kinetic_energy_and_motion": "S 63%, Ga 37%"}, {"frequency_cm-1": 189, "symmetry": "A′", "area_percent_of_strongest": 14, "kinetic_energy_and_motion": "Ga 56%, S 43%"}, {"frequency_cm-1": 224, "symmetry": "A″", "area_percent_of_strongest": 13, "kinetic_energy_and_motion": "S 88%"}, {"frequency_cm-1": 224, "symmetry": "A′", "area_percent_of_strongest": 2, "kinetic_energy_and_motion": "S 88%"}, {"frequency_cm-1": 256, "symmetry": "A″", "area_percent_of_strongest": "<1", "kinetic_energy_and_motion": "S 73%, Ga 26%"}, {"frequency_cm-1": 267, "symmetry": "A′", "area_percent_of_strongest": 100, "kinetic_energy_and_motion": "S 75%, Ga 21%"}, {"frequency_cm-1": 271, "symmetry": "A′", "area_percent_of_strongest": 6, "kinetic_energy_and_motion": "S 72%, Ga 20%"}, {"frequency_cm-1": 272, "symmetry": "A″", "area_percent_of_strongest": 2, "kinetic_energy_and_motion": "S 81%"}, {"frequency_cm-1": 283, "symmetry": "A″", "area_percent_of_strongest": "<1", "kinetic_energy_and_motion": "S 76%, Ga 22%"}, {"frequency_cm-1": 285, "symmetry": "A′", "area_percent_of_strongest": 13, "kinetic_energy_and_motion": "S 63%, Ga 37%; stretches Ga–S"}, {"frequency_cm-1": 305, "symmetry": "A′", "area_percent_of_strongest": 2, "kinetic_energy_and_motion": "S 83%, Ga 16%; stretches Ga–S"}, {"frequency_cm-1": 307, "symmetry": "A″", "area_percent_of_strongest": 3, "kinetic_energy_and_motion": "S 78%, Ga 22%; stretches Ga–S"}, {"frequency_cm-1": 309, "symmetry": "A′", "area_percent_of_strongest": 12, "kinetic_energy_and_motion": "S 78%, Ga 22%; stretches Ga–S"}, {"frequency_cm-1": 312, "symmetry": "A″", "area_percent_of_strongest": 2, "kinetic_energy_and_motion": "S 80%, Ga 20%; stretches Ga–S"}, {"frequency_cm-1": 314, "symmetry": "A′", "area_percent_of_strongest": 8, "kinetic_energy_and_motion": "S 78%, Ga 22%; stretches Ga–S"}, {"frequency_cm-1": 315, "symmetry": "A″", "area_percent_of_strongest": 7, "kinetic_energy_and_motion": "S 79%, Ga 21%; stretches Ga–S"}, {"frequency_cm-1": 318, "symmetry": "A′", "area_percent_of_strongest": 18, "kinetic_energy_and_motion": "S 79%, Ga 21%; stretches Ga–S"}, {"frequency_cm-1": 321, "symmetry": "A′", "area_percent_of_strongest": 7, "kinetic_energy_and_motion": "S 74%, Ga 25%; stretches Ga–S"}, {"frequency_cm-1": 322, "symmetry": "A″", "area_percent_of_strongest": 2, "kinetic_energy_and_motion": "S 69%, Ga 31%; stretches Ga–S"}, {"frequency_cm-1": 326, "symmetry": "A″", "area_percent_of_strongest": 2, "kinetic_energy_and_motion": "S 72%, Ga 28%; stretches Ga–S"}, {"frequency_cm-1": 333, "symmetry": "A″", "area_percent_of_strongest": 2, "kinetic_energy_and_motion": "S 82%, Ga 18%; stretches Ga–S"}, {"frequency_cm-1": 335, "symmetry": "A′", "area_percent_of_strongest": 3, "kinetic_energy_and_motion": "S 78%, Ga 22%; stretches Ga–S"}, {"frequency_cm-1": 337, "symmetry": "A′", "area_percent_of_strongest": 9, "kinetic_energy_and_motion": "S 77%, Ga 23%; stretches Ga–S"}, {"frequency_cm-1": 342, "symmetry": "A″", "area_percent_of_strongest": "<1", "kinetic_energy_and_motion": "S 85%; stretches Ga–S"}, {"frequency_cm-1": 343, "symmetry": "A′", "area_percent_of_strongest": 2, "kinetic_energy_and_motion": "S 88%; stretches Ga–S"}, {"frequency_cm-1": 345, "symmetry": "A″", "area_percent_of_strongest": 2, "kinetic_energy_and_motion": "S 80%, Ga 19%; stretches Ga–S"}, {"frequency_cm-1": 348, "symmetry": "A′", "area_percent_of_strongest": 3, "kinetic_energy_and_motion": "S 84%, Ga 16%; stretches Ga–S"}, {"frequency_cm-1": 351, "symmetry": "A″", "area_percent_of_strongest": 1, "kinetic_energy_and_motion": "S 69%, Ga 31%; stretches Ga–S"}, {"frequency_cm-1": 353, "symmetry": "A′", "area_percent_of_strongest": 4, "kinetic_energy_and_motion": "S 64%, Ga 36%; stretches Ga–S"}, {"frequency_cm-1": 353, "symmetry": "A″", "area_percent_of_strongest": 1, "kinetic_energy_and_motion": "S 83%, Ga 16%; stretches Ga–S"}, {"frequency_cm-1": 361, "symmetry": "A′", "area_percent_of_strongest": 9, "kinetic_energy_and_motion": "S 83%, Ga 17%; stretches Ga–S"}, {"frequency_cm-1": 366, "symmetry": "A″", "area_percent_of_strongest": 2, "kinetic_energy_and_motion": "S 77%, Ga 23%; stretches Ga–S"}, {"frequency_cm-1": 376, "symmetry": "A′", "area_percent_of_strongest": 4, "kinetic_energy_and_motion": "S 79%, Ga 21%; stretches Ga–S"}, {"frequency_cm-1": 378, "symmetry": "A″", "area_percent_of_strongest": 3, "kinetic_energy_and_motion": "S 81%, Ga 19%; stretches Ga–S"}, {"frequency_cm-1": 384, "symmetry": "A′", "area_percent_of_strongest": 5, "kinetic_energy_and_motion": "S 70%, Ga 30%; stretches Ga–S"}, {"frequency_cm-1": 384, "symmetry": "A″", "area_percent_of_strongest": 2, "kinetic_energy_and_motion": "S 69%, Ga 31%; stretches Ga–S"}, {"frequency_cm-1": 394, "symmetry": "A′", "area_percent_of_strongest": 2, "kinetic_energy_and_motion": "S 79%, Ga 21%; stretches Ga–S"}, {"frequency_cm-1": 405, "symmetry": "A″", "area_percent_of_strongest": "<1", "kinetic_energy_and_motion": "S 74%, Ga 26%; stretches Ga–S"}], "optical_modes_by_where_symmetry_allows_them": {"Raman and infrared": "34A′ + 35A″"}, "mean_electronic_permittivity": 5.55}, "ground_state": {"method": "r²SCAN", "program": "dft", "energy_above_hull_meV_per_atom": 0, "magnetic_order": "none"}, "notes_on_the_results": {"notes": ["Its lines under 50 cm⁻¹ aren't counted among the strongest, in the shares or in the efficiencies. They lie close to the laser's own line, and their areas go nearly as the inverse square of an unsure frequency. As calculated, and in percent of the strongest line above 50 cm⁻¹, those areas are 11 at 38, 28 at 39 and 18 at 48 cm⁻¹.", "In the vibration at 267 cm⁻¹, with the largest move of an atom taken as 0.1 Å, the first-order changes of length include −0.01 to +0.08 Å for Ga–S (2.22 to 2.34 Å long, and changing most at 2.34) and 0.00 to +0.10 Å for Sn–S (2.65 to 2.99 Å long, and changing most at 2.66).", "For the three strongest lines above 50 cm⁻¹, the sites with at least 15% of the kinetic energy are: S4 (23%) and S5 (18%) in the A′ line at 267 cm⁻¹; S5 (22%) and S2 (16%) in the A′ line at 318 cm⁻¹; S3 (40%) and Sn (36%) in the A′ line at 55 cm⁻¹. An element's sites are numbered in the structure's order.", "With a least direct gap of only 2.91 eV in r²SCAN, the Raman strengths are rough, and in our test a gap of 1.2 eV gave ZnO the wrong strongest line. They grow fast as a gap narrows, so any error in the gap shows in them, and a laser of 2.33 eV that is near the real gap, or above it, gives other strengths, by resonance."]}, "run_times": {"this_property": ["r²SCAN DFPT Γ-point phonons, permittivity and Born charges with their ground state (24 atoms, 36 k-points, further k-points of its own for the field's response): 2.8 min on 16 vCPUs (AMD EPYC).", "r²SCAN DFPT Raman tensors and χ⁽²⁾ with their ground state (24 atoms, 32 k-points, further k-points of its own for the field's response): 7.1 min on 16 vCPUs (AMD EPYC).", "Together these used 2.7 vCPU-hours."]}}